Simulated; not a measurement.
{"formula": "TeO2", "space_group": "C2", "property": "refractive index and optical absorption", "method": {"name": "r²SCAN by independent particles, moved to HSE06's gap, without excitons, local fields, phonons or spin–orbit coupling", "program": "dft", "known_error": "In our tests on 54 crystals with direct gaps over 1.2 eV, it missed the refractive index measured below the gap by 3% on average, while Abbe numbers were about a quarter too high, and absorption near the edge was often only half the measured."}, "notes": ["If p, d or f levels of Te form a band edge, spin–orbit coupling mixes them, which can brighten a weak or forbidden transition, though not one that parity forbids, and can shrink the spread between polarisations.", "Coordinates of k are in the reciprocal axes of the conventional cell.", "The remaining notes are on the crystal's structure and ground state.", "The gap in r²SCAN is typically 20 to 30% too narrow, by our tests."], "caution": "Some of these results are doubtful; see the notes after them.", "structure": {"cell": {"a": 7.683, "b": 4.657, "c": 5.363, "beta": 95.55}, "sites": [["Te", "4c", 0.1365, 0, 0.2728], ["O", "2a", 0, 0.7901, 0], ["O", "2b", 0, 0.7952, 0.5], ["O", "4c", 0.1959, 0.214, 0.6871]], "relaxed_in": "r²SCAN", "starting_structure": "a calculated one from the Alexandria database"}, "values": {"refractive_index_at_long_wavelengths": 2.1, "electronic_permittivity": 4.4, "refractive_index_at_589_nm": 2.16, "refractive_index_at_589_nm_by_polarisation": {"along b": 2.03, "at 35° from a": 2.16, "at 40° from c": 2.3}, "birefringence_at_long_wavelengths": 0.239, "birefringence_at_589_nm": 0.27, "abbe_number": 24, "onset_of_direct_absorption_at_1_per_μm_eV": 4.38, "onset_above_band_gap_eV": 0.06, "onset_of_direct_absorption_at_10_per_μm_eV": 4.79, "direct_absorption_at_589_nm_per_μm": 0, "efficiency_of_an_ideal_solar_cell_0.5_μm_thick_by_direct_absorption_percent": 0.0}, "measured": ["Measured on TeO2 (alpha, tetragonal paratellurite, P41212): electronic permittivity 5.38 (single crystal, along c, 300 K, FT-IR reflectance).", "Measured on TeO2 (P41212): refractive index 2.26 (at 633 nm).", "Measured on TeO2 (paratellurite, P41212): refractive index 2.3394 (at 476.5 nm, in the basal plane, 298 K).", "Measured on TeO2 (P41212): refractive index 2.26 (in the basal plane).", "Measured on TeO2 (P41212): refractive index 2.35.", "Measured on TeO2 (paratellurite, P41212): refractive index 2.2585 (at 632.8 nm, in the basal plane, 298 K).", "Measured on TeO2 (tellurite, Pbca): size of the birefringence 0.35 (single crystal, at 671 nm)."], "ground_state": {"method": "r²SCAN", "program": "dft", "energy_above_hull_meV_per_atom": 35, "magnetic_order": "none"}, "notes_on_the_results": {"notes": ["Every transition is moved up by 0.82 eV, which makes the least direct gap 4.35 eV, as in HSE06. The band gap in HSE06 is 4.32 eV, and without phonons nothing is absorbed between the two.", "The transition across r²SCAN's least direct gap, at the zone-boundary point k = (0, 0, 0.5), is weak: its Kane energy 2|p|²/m is 0.42 eV, as a mean over polarisations. The first transition at that point whose mean Kane energy is 1 eV or more lies 0.44 eV higher.", "Some polarisation reaches 1 per μm at 4.35 eV, and at 4.77 eV all of them do, a spread of 0.42 eV. The first polarisation lies along b and the last at 3° from a, 90° apart.", "Up to 11 eV, the mean ε₂, smoothed, has peaks of 6.5 at 5.7 eV, 6.5 at 6.6 eV and 7.3 at 7.4 eV.", "Spin–orbit coupling, which is left out, narrows the least direct gap by 0.06 eV, and may move the onsets by as much.", "The onsets share the error of HSE06's gap. In our tests on crystals other than halides to which it gave 4 to 6 eV, HSE06 missed 14 measured band gaps by 0.4 eV on average, nearly always too narrow, and 28 edges of absorption by as much, either way.", "The remaining notes are on the crystal's structure and ground state.", "The crystal lies 35 meV per atom above another structure of this formula, a measured one (COD 1520934) in space group P2_12_12_1.", "Another structure of this formula, a measured one (COD 1530871) in space group P4_32_12, lies 34 meV per atom below the crystal."]}, "run_times": {"this_property": ["HSE06 single point with band energies (6 atoms, 75 k-points, bands at 5 k-points): 13 s on 16 vCPUs (AMD EPYC).", "r²SCAN single point with independent-particle optics, 2 runs (6 atoms, 192 k-points): 11 s (1 k-point for the optics, 12 empty bands) and 2.9 min (21 empty bands) on 4 vCPUs (AMD EPYC).", "Together these used 16 vCPU-minutes."]}}